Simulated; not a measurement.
{"formula": "Eu2O2Br", "space_group": "C2/m", "property": "Mössbauer parameters", "of": {"nucleus": "151Eu"}, "method": {"name": "r²SCAN", "program": "dft", "known_error": "In our tests its isomer shifts missed 26 measured ones by 1.3 mm/s on average, of a range of 14."}, "notes": ["The parameters are for atoms at rest. Velocities are for the γ ray of 21.54 keV. The coupling is eQVzz, for the ground level's tabulated quadrupole moment Q of +903 mb (Stone, IAEA, INDC(NDS)-0833, 2021). A site's number counts its element's sites in the structure's order.", "The isomer shift is against EuF₃, from the density at the nucleus by a straight line that is fitted to the measured shifts of 26 sites. It spreads the shifts of Eu(II) about half as widely again as they are measured. For Eu(III) it has held only in oxides and a fluoride. Beside Cl and Br, r²SCAN left that ion partly divalent, and its shift 4 mm/s too low. We haven't compared this nucleus's calculated couplings with measured ones.", "Spin–orbit coupling is left out, which can move the gradients at and beside Eu. In our tests it moved some heavy elements' by next to nothing, and Bi's in Bi₂Se₃ by over half.", "The gradients are those of the magnetic state, whose order, uneven filling of the orbitals or slight distortion can give a site a gradient or an asymmetry that the structure's symmetry forbids.", "In a metal, Eu that is really trivalent or of intermediate valence can come out too nearly divalent, with a shift that is several mm/s too low.", "The remaining notes are on the crystal's structure and ground state.", "A real form can lie above another if it is made at high pressure or temperature. DFT can also misrank two forms, as r²SCAN puts rutile above anatase, and hcp Co above bcc.", "r²SCAN can make the volume of a compound of divalent Eu 5% too small. It also binds trivalent Eu too weakly, by about 0.6 eV for each Eu atom beyond its usual error, in our test against measurement.", "r²SCAN can choose the wrong magnetic order in a metal."], "caution": "The crystal's structure or ground state is in some doubt; see the notes after the results.", "values": {"sites": {"Eu1": {"isomer_shift_mm_per_s": -6.9, "quadrupole_coupling_mm_per_s": null}, "Eu2": {"isomer_shift_mm_per_s": -3.3, "quadrupole_coupling_mm_per_s": null}}, "mean_isomer_shift_mm_per_s": -5.1}, "structure": {"cell": {"a": 12.841, "b": 3.979, "c": 9.668, "beta": 122.85}, "sites": [["Eu", "4i", 0.0448, 0, 0.3029], ["Eu", "4i", 0.3404, 0, 0.9462], ["O", "4i", 0.1473, 0, 0.9253], ["O", "4i", 0.45, 0, 0.8154], ["Br", "4i", 0.3297, 0, 0.3767]], "relaxed_in": "r²SCAN", "starting_structure": "a calculated one from the Materials Project"}, "ground_state": {"method": "r²SCAN", "program": "dft", "energy_above_hull_meV_per_atom": 39, "magnetic_order": "ferromagnetic", "kind_of_order_is_decided_in_this_method": false}, "notes_on_the_results": {"notes": ["At Eu1 the calculation gives a quadrupole coupling eQVzz of +23.96 mm/s, from Vzz = +19.1 at 75° to its shortest bond (to O) and η = 0.84, with Vzz in 10²¹ V/m².", "At Eu2 the calculation gives a quadrupole coupling eQVzz of −19.91 mm/s, from Vzz = −15.8 towards a neighbouring O and η = 0.90, with Vzz in 10²¹ V/m².", "No quadrupole coupling is given as a value, since the f shell isn't half full, and this calculation can't be relied on for which of its orbitals are filled.", "No hyperfine field is given, since in our tests at Eu and Gd its contact part was 3 to 8 times the whole measured field.", "The remaining notes are on the crystal's structure and ground state.", "The crystal lies 39 meV per atom above another structure of this formula, one built by analogy with a form of Tm₂O₂Te, in space group P-3m1.", "Its Eu has a moment of about 6 μB, which marks it as trivalent, or nearly so. The real trivalent ion has no moment in its ground state, since its orbital moment, which is left out here, cancels its spin. r²SCAN also puts its one empty majority-spin 4f level at or just above the Fermi level, which closes any real gap or makes it far too narrow.", "The magnetic order is undecided, since the lowest states are too close to rank with confidence.", "r²SCAN puts europium's filled 4f states too high, which often closes a gap, and then makes its magnetic order unreliable. In that functional the crystal's electrons nearly fill whole bands, so the real one may well be a semiconductor."]}, "run_times": {"this_property": ["r²SCAN single point with electric field gradients, 2 runs (10 atoms, spin-polarised): 2.3 min (960 k-points) and 7.0 min (2,112 k-points) on 16 vCPUs (AMD EPYC)."]}}